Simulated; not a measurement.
{"formula": "K2PbUS4", "space_group": "P2/m", "property": "altermagnetism and spin splitting", "method": {"name": "r²SCAN+rVV10", "program": "dft", "known_error": "Its classing of a given order agreed with a second analysis for all 137 antiferromagnets in our tests, so it is as sure as the calculated order and structure."}, "notes": ["These values belong to the calculated collinear order, which may well not be the real one, and another order would have others.", "The values leave out spin–orbit coupling.", "The remaining notes are on the crystal's structure and ground state.", "A partly filled 5f shell has several states in r²SCAN, and a calculation can end in one that is up to 0.1 eV per atom above the lowest, with another gap and another ranking of the magnetic orders.", "The moments on uranium are the spins alone, without the orbital moment, which opposes the spin and is usually as large or larger. The real moments on uranium, and their order, may be quite different, or they may vanish.", "r²SCAN puts the filled 5f levels of uranium too high and the empty ones too low, so the real gap may be much wider than r²SCAN's.", "r²SCAN+rVV10 can choose the wrong magnetic order, or give one to a crystal that really has none."], "caution": "The crystal's structure or ground state is in some doubt; see the notes after the results.", "values": {"is_altermagnet": false, "largest_spin_moment_within_a_sphere_μB": 1.92}, "structure": {"cell": {"a": 7.289, "b": 4.168, "c": 7.562, "beta": 108.07}, "sites": [["K", "1a", 0, 0, 0], ["K", "1e", 0.5, 0.5, 0], ["Pb", "1f", 0, 0.5, 0.5], ["U", "1g", 0.5, 0, 0.5], ["S", "2m", 0.2654, 0, 0.7104], ["S", "2n", 0.283, 0.5, 0.294]], "relaxed_in": "r²SCAN+rVV10", "starting_structure": "a calculated one from the Alexandria database"}, "ground_state": {"method": "r²SCAN+rVV10", "program": "dft", "energy_above_hull_meV_per_atom": 0, "magnetic_order": "antiferromagnetic", "kind_of_order_is_decided_in_this_method": false}, "notes_on_the_results": {"notes": ["In the calculated order, spins are parallel out to 4.17 Å, and opposed in all of the U–U pairs at 7.29 Å and in none at 7.56 Å. The real crystal's pattern can be another.", "It isn't an altermagnet, since a translation takes one spin's atoms to the other's, which makes the two spins' bands the same at every k-point. None of the orders that were searched is one.", "The remaining notes are on the crystal's structure and ground state.", "The magnetic order is undecided, since the lowest states are too close to rank with confidence."]}}